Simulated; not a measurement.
{"formula": "HfTe2", "space_group": "P-3m1", "property": "dilute substitutional solute", "of": {"solute": "Sn"}, "method": {"name": "r²SCAN+rVV10 supercell, relaxed in a fixed cell and corrected for its strain", "program": "dft", "known_error": "In pure non-magnetic metals, plain r²SCAN missed 22 measured heats of solution by 0.13 eV on average and up to 0.5, 32 changes of volume by 0.6 Å³ and up to 3.8, with transition metals' the worst, and 18 bindings with a vacancy by 0.07 eV and up to 0.2, and all three heats at saturation were 0.3 to 0.7 eV too high; no compound was checked."}, "notes": ["One atom of Sn took the place of one of Hf or Te in a supercell of 54 atoms that repeats every 11.9 Å, and the atoms were relaxed in the fixed cell. Each of two unlike sites was calculated.", "The values leave out spin–orbit coupling."], "structure": {"cell": {"a": 3.977, "c": 6.758}, "sites": [["Hf", "1a", 0, 0, 0], ["Te", "2d", "1/3", "2/3", 0.2579]], "relaxed_in": "r²SCAN+rVV10", "starting_structure": "a calculated one from the Materials Project"}, "values": {"replaces": "Hf", "heat_of_solution_from_its_element_eV": -0.02, "chemical_potential_of_the_replaced_atom_for_that_heat_from_its_element_eV": -2.89, "heat_of_solution_at_saturation_eV": 0.54, "change_of_volume_Å3_per_solute_atom": 6.8}, "ground_state": {"method": "r²SCAN+rVV10", "program": "dft", "energy_above_hull_meV_per_atom": 0, "magnetic_order": "none"}, "notes_on_the_results": {"notes": ["Its heat of solution on Hf is −0.02 eV, counted from grey Sn (space group Fd-3m). That is for the growth of the host that favours the solute most, with a chemical potential, counted from the element at 0 K, of −2.89 eV for Hf, in equilibrium with solid HfTe₅ from the Materials Project. The heat would be 1.50 eV on Te, in the growth that favours each. So those differences needn't be site preferences. The Sn prefers the site of Hf to that of Te by 2.78 eV where the host is grown poorest in Hf, and the site of Te to that of Hf by 0.99 eV where it is poorest in Te. At saturation the heat on Hf is 0.54 eV, with chemical potentials, counted from the elements at 0 K, of −0.55 eV for Sn and −2.89 eV for Hf, in equilibrium with solid HfTe₅ from the Materials Project and solid Sn₃Te₄ from Alexandria. That heat depends on how stable solid Sn₃Te₄ really is, for which only a predicted structure was used. The higher the heat at saturation, the less dissolves. r²SCAN+rVV10 puts grey tin about 0.1 eV too low beside the metal, which raises a heat that is counted from it.", "With the Sn on Hf, relaxing moves the nearest atoms: 6 Te by 0.07 Å outwards. The Sn stays on the site, and as nearest neighbours has 6 Te at 2.96 Å. By the cell's stress and the host's bulk modulus, each atom of Sn would swell the crystal by 6.8 Å³, or 22% of a mean atom's volume. This state has no moments, and no run started with one on the solute.", "On Te the Sn would change the volume by −9.4 Å³, and has 3 Hf at 2.97 Å.", "No site between the atoms was calculated. Each cell was relaxed again after the Sn had been pushed 0.3 Å off its place, so that no symmetry could hold it. That gained no more than 0.02 eV. A lower form may still have been missed. Zero-point motion and the entropy of vibrations are left out.", "The remaining notes are on the crystal's structure and ground state.", "Spin–orbit coupling takes the ground state's density of states at the Fermi level from 0.12 to 0.21 per eV per atom."]}, "run_times": {"this_property": ["Choice of a supercell: 3 s on 16 vCPUs (Intel Xeon).", "r²SCAN+rVV10 single point (3 atoms, 2,250 k-points): 9 s on 4 vCPUs (AMD EPYC 9R45).", "r²SCAN+rVV10 single point, 2 runs (3 atoms, 2,250 k-points): 16 s each on 4 vCPUs (AMD EPYC).", "r²SCAN+rVV10 single point, 2 runs (54 atoms, 5×5×5 k-mesh): 70 s to 2.0 min each on 16 vCPUs (AMD EPYC).", "r²SCAN+rVV10 relaxation in a fixed cell, 6 runs (54 atoms, 18 k-points): from 35 s (5 steps) to 3.5 min (7 steps) on 16 vCPUs (AMD EPYC), summing to 10 min.", "Together these used 3.6 vCPU-hours.", "Its runs, timed or not, include those on the perfect crystal, but not any shared ones behind its elements' energies and its competing phases."]}}